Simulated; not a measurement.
{"formula": "YRhAl2", "space_group": "Cmcm", "property": "optical response and colour of a metal", "method": {"name": "r²SCAN", "program": "dft", "known_error": "In our tests on 21 metals, its reflectance near 633 nm missed the measured one by 4 percentage points in the median, but by 19 to 28 in copper, TiN and AuAl₂, and in an earlier test by 38 in VN."}, "notes": ["The spectrum is that of independent particles, without local fields or spin–orbit coupling. The free electrons' damping isn't calculated, but taken as 0.1 eV. The transitions between bands are smeared by 0.1 eV, and their lifetimes, which would smooth peaks and dips, are left out.", "A reflectance is a flat surface's at normal incidence, and the colour is that of its mirror reflection in daylight. They and ε are means over polarisations. The film is free-standing and has that mean ε, and the sunlight is AM1.5G. The sphere is far smaller than the wavelength, and a value for a range is a mean over photon energy. The dip is the lowest clear local minimum from 390 to 750 nm, and its place is only rough.", "The lowest plasmon is taken as the first energy at which ε₁ rises through zero with an ε₂ under 2, or under 5 if that zero is sharp. The strongest peak of energy loss can lie far higher. Over 8 eV ε₁ often grazes zero, so the plasmon can be many eV wide, and another zero could have counted. Its energy hasn't been tested against measurement."], "structure": {"cell": {"a": 4.182, "b": 10.115, "c": 7.116}, "sites": [["Y", "4c", 0, 0.0634, 0.25], ["Rh", "4c", 0, 0.7862, 0.25], ["Al", "8f", 0, 0.3434, 0.0558]], "relaxed_in": "r²SCAN", "starting_structure": "a calculated one from the Open Quantum Materials Database"}, "values": {"unscreened_plasma_energy_of_free_electrons_eV": 4.23, "least_unscreened_plasma_energy_over_polarisations_eV": 3.68, "polarisation_of_plasmon_and_onset": "along a", "lowest_plasmon_eV": 15.0, "interband_onset_eV": null, "reflectance_percent": {"450 nm": 47, "550 nm": 53, "633 nm": 58, "650 nm": 59}, "permittivity_at_633_nm": {"ε1": -3.9, "ε2": 17}, "dip_in_reflectance": {"wavelength_nm": 470, "reflectance_percent": 46}, "interband_ε2": {"0.5 eV": 51, "0.75 eV": 41, "1 eV": 25, "1.25 eV": 22, "1.5 eV": 20, "2 eV": 16, "3 eV": 12, "5 eV": 7.3}, "plasmonic_quality_−ε1/ε2_at_633_nm": 0.23, "colour_CIELAB": {"L*": 78, "a*": 4, "b*": 6, "C*": 7}, "sunlight_absorbed_by_an_opaque_piece_percent": 42, "daylight_through_a_10_nm_film_percent": 32, "width_of_hyperbolic_range_eV": 0.0, "absorption_of_a_small_sphere_in_water_um2_per_um3": {"400 to 700 nm": 19, "700 to 1350 nm": 6.1}, "mean_interband_ε2_from_800_to_2500_nm": 30}, "ground_state": {"method": "r²SCAN", "program": "dft", "energy_above_hull_meV_per_atom": 13, "magnetic_order": "none"}, "notes_on_the_results": {"notes": ["The free electrons' plasma energy is 4.23 eV (4.6 along a, 3.7 along b and 4.4 along c). The plasmon is given for light polarised along a, where the crystal conducts best. That polarisation's ε₁ first rises through zero at 3.41 eV, but with an ε₂ of 6.5 that is too damped to count as a plasmon. The lowest zero that is sharp, or has little loss, is the plasmon at 15.00 eV.", "For light polarised along a, the ε₂ of the transitions between bands is already over 1 at 0.3 eV, the lowest energy that is looked at, so no onset is given. A clear window, in which it stays under 1 just above the plasmon, is looked for only where the plasmon lies under 5 eV.", "At 633 nm, by axis, ε is −10 + 12i along a, 2.1 + 22i along b and −3.3 + 16i along c. Depending on the polarisation, it reflects 67% along a, 53% along b and 54% along c, a contrast of 13 points by the unrounded values.", "The absorption of a small sphere of it in water has no strong, clear peak between 0.5 and 5 eV, but rises to 61 μm² per μm³ by 5 eV. The sphere's plasmon needs ε₁ near −3.5 and a small ε₂.", "From 3.42 eV to 5.58 eV, ε₁ is negative for one polarisation and positive for another, and that is the widest of several such stretches. But to count as hyperbolic it has to be larger in size than ε₂ in both, and no such range is 0.05 eV wide. Within that stretch it comes nearest at 3.76 eV, where ε is 1.6 + 6.9i along a, −2.2 + 6.2i along b and −2.1 + 11i along c."]}, "run_times": {"this_property": ["r²SCAN single point with independent-particle optics (8 atoms, 480 k-points, 240-point k-mesh for the optics, 101 bands, k·p interpolation between the k-points): 65 s on 4 vCPUs (AMD EPYC)."]}}